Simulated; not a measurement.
{"formula": "CrRh2Ir", "space_group": "Amm2", "property": "magnetic ground state among collinear orders", "method": {"name": "r²SCAN", "program": "dft", "known_error": "On metals of V to Ni other than oxides and halides in our tests, it told rightly whether a magnet has a net moment or is an antiferromagnet in 82 of 96, made strong magnets' net moments 14% too large on average, and gave moments to 13 of 22 that have no magnetic order. Its competing phases and elements may have used any of our builds. Put on one zero, their energies agreed within 0.13 meV per atom in nine of ten, but about one magnetic run in fifty ended in another state."}, "notes": ["The moments are spins alone, and a site's is that within a sphere whose radius is about 0.4 of its atom's shortest bond.", "A label such as Cr1 counts that element's sites, in the structure's order.", "The values with spin–orbit coupling rest on a further run, with no atom moved and the spins started along c. All the others leave it out.", "r²SCAN puts the magnetic metals Cr, Fe and Co too low in energy beside many of their compounds, so one that has been made can seem unstable, most of all where that element is among its competing phases.", "Plain r²SCAN's moments in the antiferromagnetic metals that we tested were about right where the measured ones are large, but 1 to 2 μB too high where those are about 2 μB or less. Plain r²SCAN also gives moments, small or large, to many metals that have no magnetic order."], "caution": "Some of these results are doubtful; see the notes after them.", "values": {"magnetic_order": "antiferromagnetic", "kind_of_order_is_decided_in_this_method": true, "net_moment_μB_per_formula_unit": 0.0, "site_moments_μB": {"Cr1": [2.38, -2.38], "Cr2": [2.41, -2.41], "Rh3": [0.03, -0.03]}, "with_spin_orbit": {"sizes_of_spin_moments_μB": {"Cr": 2.4}}, "without_it_on_the_same_k_points": {"sizes_of_spin_moments_μB": {"Cr": 2.4}}, "list_of_orders": [{"order": "the ground state's order (spins opposed in half of the Cr1–Cr2 pairs at 3.79 Å, all of the Cr1–Cr1 pairs at 4.30 Å, all of the Cr2–Cr2 pairs at 4.30 Å and none of the Cr1–Cr1 pairs at 5.41 Å)", "energy_meV_per_magnetic_atom": -13.2}, {"order": "spins opposed in half of the Cr1–Cr2 pairs at 3.79 Å, all of the Cr1–Cr1 pairs at 4.30 Å, none of the Cr2–Cr2 pairs at 4.30 Å and none of the Cr1–Cr1 pairs at 5.41 Å", "energy_meV_per_magnetic_atom": -7.1}, {"order": "parallel spins", "energy_meV_per_magnetic_atom": 0}, {"order": "spins opposed in all of the Cr1–Cr2 pairs at 3.79 Å, none of the Cr1–Cr1 pairs at 4.30 Å, none of the Cr2–Cr2 pairs at 4.30 Å and none of the Cr1–Cr1 pairs at 5.41 Å", "energy_meV_per_magnetic_atom": 14.5}]}, "structure": {"cell": {"a": 4.301, "b": 5.407, "c": 9.337}, "sites": [["Cr", "2a", 0, 0, 0], ["Cr", "2b", 0.5, 0, 0.3325], ["Rh", "2a", 0, 0, 0.4978], ["Rh", "2b", 0.5, 0, 0.8339], ["Rh", "4d", 0, 0.248, 0.2506], ["Ir", "4e", 0.5, 0.2478, 0.0819]], "relaxed_in": "r²SCAN", "starting_structure": "a calculated one from the Open Quantum Materials Database"}, "ground_state": {"method": "r²SCAN", "program": "dft", "energy_above_hull_meV_per_atom": 27}, "notes_on_the_results": {"notes": ["By their coarse meshes of k-points, the list's energies can be several meV off.", "Spins are opposed in half of the Cr1–Cr2 pairs at 3.78 Å and in half at 3.79 Å. The spins form (100) layers 2.2 Å apart, two up and two down.", "This is the lowest state found from 13 collinear starts. The list's distances and energies, per Cr, are from rougher runs with fewer k-points, on the structure relaxed from parallel spins. With the two compared states relaxed and with the full k-points, this state lies 17.5 meV per Cr below parallel spins. The list leaves out further states, from +1.9 up.", "In its magnetic order, a distortion shifts atoms by up to 0.02 Å, which is averaged out in the structure that is given."]}}